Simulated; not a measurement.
{"formula": "Ta2FeCoRh2Zn2", "space_group": "P-4m2", "property": "plasma frequency and Fermi velocity", "method": {"name": "r²SCAN", "program": "The DFT code and BoltzTraP2 26.3.1", "known_error": "In our tests on 28 metals, its plasma frequencies missed the measured ones by 13% in the median and were mostly too high, most of all in the magnets Fe and FeSn, at 1.7 and 2.6 times the measured."}, "notes": ["BoltzTraP2 interpolated the bands from 180 irreducible k-points. The sums over the Fermi surface are at 300 K, without spin–orbit coupling. The plasma frequency is Drude's, unscreened. All electrons are taken to have one mean free path λ, which isn't calculated. Correlations that make electrons heavier are left out.", "These are the figures of the magnetic order that is given, and can change much with that order.", "The remaining notes are on the crystal's structure and ground state.", "r²SCAN puts the magnetic metals Cr, Fe and Co too low in energy beside many of their compounds, so one that has been made can seem unstable, most of all where that element is among its competing phases.", "r²SCAN can give a metal moments that are too large, or that the real one lacks, and can choose the wrong order."], "values": {"plasma_frequency_eV": 3.49, "rms_fermi_velocity_1e5_m_per_s": 4.03, "resistivity_times_mean_free_path_1e-16_ohm_m2": 17.2, "lowest_plasma_frequency_eV": 3.48, "highest_plasma_frequency_eV": 3.5, "resistivity_times_mean_free_path_along_best_axis_1e-16_ohm_m2": 17.2, "resistivity_times_mean_free_path_along_worst_axis_1e-16_ohm_m2": 17.3, "spin_polarisation_of_current_percent": -2}, "structure": {"cell": {"a": 4.271, "c": 6.07}, "sites": [["Ta", "2g", 0, 0.5, 0.2483], ["Fe", "1a", 0, 0, 0], ["Co", "1c", 0.5, 0.5, 0.5], ["Rh", "1b", 0.5, 0.5, 0], ["Rh", "1d", 0, 0, 0.5], ["Zn", "2g", 0, 0.5, 0.749]], "relaxed_in": "r²SCAN", "starting_structure": "a calculated one from the Open Quantum Materials Database"}, "ground_state": {"method": "r²SCAN", "program": "dft", "energy_above_hull_meV_per_atom": 67, "magnetic_order": "ferrimagnetic"}, "notes_on_the_results": {"notes": ["The plasma frequency is 3.48 eV in the ab plane and 3.50 along c, with a root mean square of 3.49.", "The resistivity times λ is 17.3 × 10⁻¹⁶ Ω m² in the ab plane and 17.2 along c, with a harmonic mean of 17.2.", "The mean plasma frequency is 2.44 eV for the majority spin and 2.49 eV for the minority spin, which add in squares. In these sums the two spins have 0.20 and 0.20 states per eV and atom, with root-mean-square velocities of 3.98 and 4.08 × 10⁵ m/s. With one relaxation time, the current's spin polarisation is 2%, in favour of the minority spin."]}, "run_times": {"this_property": ["r²SCAN single point with band energies, 3 runs (8 atoms, 768 k-points, spin-polarised): from 20 s (bands at 75 k-points) to 48 s (bands at 320 k-points) on 16 vCPUs (AMD EPYC), summing to 94 s.", "BoltzTraP2, band interpolation and Boltzmann transport, 2 runs (8 atoms, 12 bands): 4 s (75 irreducible k-points) and 4 s (180 irreducible k-points) on 4 vCPUs (Intel Xeon).", "Together these used 26 vCPU-minutes."]}}